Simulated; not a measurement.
{"formula": "Sc3FeC4", "space_group": "Immm", "property": "orbital make-up of the electronic states", "method": {"name": "r²SCAN, with Löwdin's projections of the states", "program": "our DFT code", "known_error": "In our tests on 61 crystals, our DFT code and VASP agreed within 0.05 eV on a centre and 1 point on a share nine times in ten, but another choice of orbitals often changes a share by 10 to 60% of itself, and typically moves a centre by 0.1 eV, or by 0.3 for an early metal's d and 0.7 for a metal's p."}, "notes": ["Our DFT code projects the states on free atoms' orbitals, made orthogonal by Löwdin's method, and our own script averages over energy, so counts and shares are approximate.", "A shell's centre is the mean energy of the middle 80% of its filled states, over all its element's atoms, and its marks are the means around their 10% and 90% points. Its count includes its share of the bonds, so a formally empty shell has one too.", "Energies are from the Fermi level, and states are counted down to −12 eV, or −17 for Sc 3d and C 2p. A shell may have gaps between its marks, so its centre is a mean and needn't be a level. Weight in a distant band can pull a mark far out, and the centre too.", "Densities of states are of both spins, and are converged to about 5%, except beside narrow peaks and in dips. Those at the Fermi level are averaged over about 0.1 eV, so beside a steep edge they take in its tail.", "The rest of the states lies in shells that aren't named, such as most elements' outer s, or in no orbital, as between the atoms. Most metals' empty p shells aren't projected on, so their neighbours' counts and shares take in part of that weight.", "The d shell of Sc is wide enough to take in part of the neighbours' states, so its weight in the filled states and at the Fermi level can be too high.", "The remaining notes are on the crystal's structure and ground state.", "r²SCAN can give a metal moments that are too large, or that the real one lacks, and can choose the wrong order."], "values": {"filled_shells": {"Sc 3d": {"electrons_per_atom": 1.8, "centre_eV": -3.01, "lower_mark_eV": -9.0, "upper_mark_eV": -0.6}, "Fe 3d": {"electrons_per_atom": 6.6, "centre_eV": -2.86, "lower_mark_eV": -5.4, "upper_mark_eV": -0.9}, "C 2p": {"electrons_per_atom": 3.4, "centre_eV": -4.47, "lower_mark_eV": -9.0, "upper_mark_eV": -1.3}}, "states_at_the_fermi_level_per_eV_per_atom": 0.4, "mean_states_per_eV_per_atom_in_ranges_from_the_fermi_level": {"−1.5 to 0 eV": 0.42, "−0.3 to 0 eV": 0.28, "0 to 0.3 eV": 0.47, "0 to 1.5 eV": 0.42}, "shares_at_the_fermi_level_percent": {"Fe 3d": 47, "Sc 3d": 33, "C 2p": 16, "the rest": 5}, "states_at_the_fermi_level_per_eV_per_atom_of_its_element": {"Sc 3d": 0.35, "Fe 3d": 1.5, "C 2p": 0.13}}, "structure": {"cell": {"a": 3.448, "b": 4.375, "c": 11.918}, "sites": [["Sc", "2a", 0, 0, 0], ["Sc", "4j", 0.5, 0, 0.3115], ["Fe", "2c", 0.5, 0.5, 0], ["C", "8l", 0, 0.3336, 0.3762]], "relaxed_in": "r²SCAN", "starting_structure": "a measured one from the Crystallography Open Database"}, "ground_state": {"method": "r²SCAN", "program": "our DFT code", "energy_above_hull_meV_per_atom": 0, "magnetic_order": "antiferromagnetic"}, "notes_on_the_results": {"notes": ["Within 1.5 eV of the Fermi level the density of states, per eV and atom and averaged over about 0.1 eV, is highest (0.59) at +1.15 eV. Within 1.5 eV of the Fermi level it is lowest (0.24) at −0.20 eV."]}, "run_times": {"this_property": ["Our DFT code, r²SCAN single point with density of states (16 atoms, 605 k-points, 3,200-point k-mesh for the density of states, spin-polarised): 2.2 min on 16 vCPUs (AMD EPYC)."]}}